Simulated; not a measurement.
{"formula": "La2CoSnO6", "space_group": "P2_1/c", "property": "Mössbauer parameters", "of": {"nucleus": "119Sn"}, "method": {"name": "r²SCAN", "program": "dft", "known_error": "In our tests its isomer shifts missed 27 measured ones by 0.12 mm/s on average, and its splittings were typically a quarter off, and too large for tin(II)."}, "notes": ["The parameters are for atoms at rest. Velocities are for the γ ray of 23.87 keV. They are calculated without the U, on the structure and in the magnetic order that r²SCAN+U gave. The splitting has the sign of eQVzz, for the excited level's tabulated quadrupole moment Q of −132 mb (Stone, IAEA, INDC(NDS)-0833, 2021).", "The hyperfine field rests on the calculated magnetic order, leaves out its orbital and dipolar parts, and isn't given as a value. At Sb in Pd₂MnSb it was 15% too large (Phys. Rev. C 13, OSTI 7362589).", "The isomer shift is against CaSnO₃ or SnO₂, from the density at the nucleus by a straight line that is fitted to the measured shifts of 27 sites. How well it ranks similar crystals hasn't been tested.", "Spin–orbit coupling is left out, which can move the gradients at and beside Sn. In our tests it moved some heavy elements' by next to nothing, and Bi's in Bi₂Se₃ by over half.", "The gradients are those of the magnetic state, whose order, uneven filling of the orbitals or slight distortion can give a site a gradient or an asymmetry that the structure's symmetry forbids.", "The remaining notes are on the crystal's structure and ground state.", "In our tests on oxides, the gap in r²SCAN with a U missed measured ones by 0.5 eV on average, and was about as often too wide as too narrow.", "r²SCAN+U can choose the wrong magnetic order, or give one to a crystal that really has none."], "caution": "The crystal's structure or ground state is in some doubt; see the notes after the results.", "structure": {"cell": {"a": 5.645, "b": 5.79, "c": 9.808, "beta": 124.94}, "sites": [["La", "4e", 0.2368, 0.0489, 0.7496], ["Co", "2a", 0, 0, 0], ["Sn", "2d", 0.5, 0, 0.5], ["O", "4e", 0.158, 0.2013, 0.4506], ["O", "4e", 0.2486, 0.7087, 0.4475], ["O", "4e", 0.3493, 0.0305, 0.2532]], "relaxed_in": "r²SCAN+U (U = 2.3 eV on Co)", "starting_structure": "a calculated one from the Alexandria database"}, "values": {"sites": {"Sn": {"isomer_shift_mm_per_s": 0.2, "quadrupole_splitting_mm_per_s": 0.15, "Vzz_1e21_V_per_m2": -1.65, "asymmetry": 0.71, "Vzz_axis": "at 35° to its shortest bond (to O)", "contact_hyperfine_field_T": null}}}, "ground_state": {"method": "r²SCAN+U", "program": "dft", "energy_above_hull_meV_per_atom": 0, "magnetic_order": "antiferromagnetic"}, "notes_on_the_results": {"notes": ["At Sn the calculation gives a contact hyperfine field of size 5.2 to 9.7 T.", "By Löwdin's projections, Sn's valence shell holds 0.80 s and 1.55 p electrons, of which the p orbital along the axis of Vzz holds 0.52 electrons, and the two across it 0.51 each on average. These counts move charge from anions to cations, so they compare only between sites with like neighbours, and to about 0.03 electron. In our tests an imbalance of under 0.2 electron followed the gradient poorly. In a few test crystals an s electron was worth about +3.6 mm/s of shift, and a p electron −0.4.", "The remaining notes are on the crystal's structure and ground state.", "The electrons with a U may settle in several states, and this is the lowest that a search found in this cell."]}, "run_times": {"this_property": ["r²SCAN single point, 3 runs (40 atoms, spin-polarised): from 50 s (16 k-points) to 2.7 min (80 k-points) on 16 vCPUs (AMD EPYC), summing to 6.0 min.", "r²SCAN single point with electric field gradients (40 atoms, 80 k-points, spin-polarised): 3.1 min on 16 vCPUs (AMD EPYC).", "Together these used 2.4 vCPU-hours."]}}